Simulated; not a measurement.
{"formula": "C6H18HgMnN4Sb2Se5", "space_group": "P-1", "property": "orbital make-up of the electronic states", "method": {"name": "r²SCAN+rVV10, with Löwdin's projections of the states", "program": "our DFT code", "known_error": "In our tests on 61 crystals, our DFT code and VASP agreed within 0.05 eV on a centre and 1 point on a share nine times in ten, but another choice of orbitals often changes a share by 10 to 60% of itself, and typically moves a centre by 0.1 eV, or by 0.3 for an early metal's d and 0.7 for a metal's p."}, "notes": ["Our DFT code projects the states on free atoms' orbitals, made orthogonal by Löwdin's method, and our own script averages over energy, so counts and shares are approximate.", "A shell's centre is the mean energy of the middle 80% of its filled states, over all its element's atoms, and its marks are the means around their 10% and 90% points. Its count includes its share of the bonds, so a formally empty shell has one too.", "Energies are from the valence-band top, and states are counted down to −12 eV, or −17 for Hg 5d and Sb 5s. A shell may have gaps between its marks, so its centre is a mean and needn't be a level. Weight in a distant band can pull a mark far out, and the centre too.", "The shares of the highest filled and the lowest empty state are means over any states that are degenerate with them. Those within 0.3 eV can differ, since a flatter band nearby can outweigh that state.", "The rest of the states lies in shells that aren't named, such as most elements' outer s, or in no orbital, as between the atoms. Most metals' empty p shells aren't projected on, so their neighbours' counts and shares take in part of that weight.", "These states are calculated without spin–orbit coupling, which would split Hg 5d, Sb 5p and Se 4p.", "The remaining notes are on the crystal's structure and ground state.", "Without a U, the gap in r²SCAN+rVV10 of a compound with moments on an open d shell can be several times too narrow.", "r²SCAN+rVV10 can choose the wrong magnetic order, or give one to a crystal that really has none."], "caution": "Some of these results are doubtful; see the notes after them.", "structure": {"cell": {"a": 7.51, "b": 10.675, "c": 12.544, "alpha": 69.18, "beta": 78.74, "gamma": 87.26}, "sites": [["N", "2i", -0.0035, 0.285, 0.2723], ["N", "2i", 0.1364, 0.9587, 0.2467], ["N", "2i", 0.206, 0.2236, 0.083], ["N", "2i", 0.4734, 0.2268, 0.2136], ["H", "2i", -0.0136, 0.1194, 0.0709], ["H", "2i", -0.0008, 0.9383, 0.2695], ["H", "2i", 0.0485, 0.3723, 0.272], ["H", "2i", 0.0404, 0.3645, 0.9806], ["H", "2i", 0.1074, 0.7446, 0.6577], ["H", "2i", 0.1522, 0.7739, 0.8269], ["H", "2i", 0.1399, 0.9039, 0.0983], ["H", "2i", 0.1614, 0.6001, 0.8516], ["H", "2i", 0.1652, 0.4265, 0.0582], ["H", "2i", 0.1766, 0.1372, 0.9582], ["H", "2i", 0.196, 0.8752, 0.2941], ["H", "2i", 0.3431, 0.974, 0.1047], ["H", "2i", 0.3696, 0.6541, 0.9514], ["H", "2i", 0.4038, 0.3322, 0.9347], ["H", "2i", 0.4258, 0.4143, 0.0976], ["H", "2i", 0.4413, 0.8516, 0.7833], ["H", "2i", 0.4666, 0.1719, 0.0191], ["H", "2i", 0.5149, 0.2757, 0.2617], ["Hg", "2i", 0.1628, 0.3332, 0.7202], ["Mn", "2i", 0.2012, 0.1335, 0.286], ["Sb", "2i", 0.2954, 0.574, 0.3793], ["Sb", "2i", 0.4323, 0.1714, 0.5315], ["C", "2i", 0.0722, 0.6863, 0.8362], ["C", "2i", 0.0874, 0.3399, 0.0633], ["C", "2i", 0.1349, 0.1181, 0.0517], ["C", "2i", 0.1952, 0.9814, 0.1216], ["C", "2i", 0.3955, 0.262, 0.0244], ["C", "2i", 0.4889, 0.3214, 0.0929], ["Se", "2i", 0.1301, 0.3423, 0.4951], ["Se", "2i", 0.1661, 0.6195, 0.1917], ["Se", "2i", 0.2463, -0.003, 0.4953], ["Se", "2i", 0.3404, 0.096, 0.7549], ["Se", "2i", 0.4034, 0.5227, 0.6884]], "relaxed_in": "r²SCAN+rVV10", "starting_structure": "a measured one from the Crystallography Open Database"}, "values": {"filled_shells": {"N 2p": {"electrons_per_atom": 3.9, "centre_eV": -6.35, "lower_mark_eV": -9.5, "upper_mark_eV": -2.4}, "H 1s": {"electrons_per_atom": 0.6, "centre_eV": -6.7, "lower_mark_eV": -10.3, "upper_mark_eV": -3.8}, "Hg 5d": {"electrons_per_atom": 10.0, "centre_eV": -6.58, "lower_mark_eV": -6.8, "upper_mark_eV": -5.8}, "Mn 3d": {"electrons_per_atom": 5.2, "centre_eV": -2.43, "lower_mark_eV": -4.2, "upper_mark_eV": -0.7}, "Sb 5s": {"electrons_per_atom": 1.8, "centre_eV": -8.57, "lower_mark_eV": -13.5, "upper_mark_eV": -2.1}, "Sb 5p": {"electrons_per_atom": 2.3, "centre_eV": -3.12, "lower_mark_eV": -4.6, "upper_mark_eV": -1.3}, "C 2p": {"electrons_per_atom": 2.8, "centre_eV": -6.59, "lower_mark_eV": -9.5, "upper_mark_eV": -4.2}, "Se 4p": {"electrons_per_atom": 4.7, "centre_eV": -2.09, "lower_mark_eV": -5.0, "upper_mark_eV": -0.6}}, "shares_within_0.3_eV_of_the_valence_band_top_percent": {"Se 4p": 45, "Mn 3d": 24, "N 2p": 15, "Sb 5s": 4, "Sb 5p": 3, "H 1s": 2, "C 2p": 1, "the rest": 4}, "shares_within_0.3_eV_of_the_conduction_band_bottom_percent": {"Sb 5p": 38, "Se 4p": 31, "Sb 5s": 3, "H 1s": 2, "Mn 3d": 1, "N 2p": 1, "C 2p": 1, "the rest": 23}, "shares_of_the_highest_filled_state_percent": {"Se 4p": 58, "Mn 3d": 16, "N 2p": 9, "Sb 5s": 7, "Sb 5p": 4, "H 1s": 1, "C 2p": 1, "the rest": 3}, "shares_of_the_lowest_empty_state_percent": {"Sb 5p": 50, "Se 4p": 27, "Sb 5s": 3, "H 1s": 2, "Mn 3d": 1, "N 2p": 1, "the rest": 16}}, "ground_state": {"method": "r²SCAN+rVV10", "program": "our DFT code", "energy_above_hull_meV_per_atom": 70, "magnetic_order": "antiferromagnetic"}, "notes_on_the_results": {"notes": ["What a shell has below the lowest energy that is counted, as in the 2s bands of N, O and F, is left out, so its count can be short. That limit may run through a band here, so the marks and centres of H 1s may depend on it."]}, "run_times": {"this_property": ["Our DFT code, r²SCAN+rVV10 single point with density of states (74 atoms, 36 k-points, 240-point k-mesh for the density of states, spin-polarised): 29 min on 16 vCPUs (AMD EPYC)."]}}